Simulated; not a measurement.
{"formula": "C2H5KN3O3PS2", "space_group": "P-1", "property": "electric field gradients and quadrupole couplings", "method": {"name": "r²SCAN+rVV10", "program": "dft", "known_error": "In our tests on 74 crystals, 83 quadrupole couplings of various elements lay typically 10% from the measured ones, and within 25% four times in five, though small ones can be far off."}, "notes": ["The gradients are for atoms at rest. Vzz is the tensor's principal value of largest size. A coupling is the size of eQVzz/h, for the isotope's tabulated quadrupole moment Q (Stone, IAEA, INDC(NDS)-0833, 2021). A site's number counts its element's sites in the structure's order.", "Our tests had no ²H, and no ¹⁴N in a molecule. Where water or a CH₃, NH₃ or NH₄ group turns, a measured coupling is an average, and can be far smaller.", "The remaining notes are on the crystal's structure and ground state.", "The gap in r²SCAN+rVV10 is typically 20 to 30% too narrow, by our tests."], "caution": "Some of these results are doubtful; see the notes after them.", "values": {"sites": {"K": {"Vzz_1e21_V_per_m2": 1.63, "asymmetry": 0.08, "isotope": "39K", "quadrupole_coupling_size_MHz": 2.38, "highest_NQR_line_MHz": 1.19}, "C1": {"Vzz_1e21_V_per_m2": 2.52, "asymmetry": 0.48}, "C2": {"Vzz_1e21_V_per_m2": 2.53, "asymmetry": 0.43}, "P": {"Vzz_1e21_V_per_m2": 4.78, "asymmetry": 0.98}, "O1": {"Vzz_1e21_V_per_m2": -12.4, "asymmetry": 0.71, "isotope": "17O", "quadrupole_coupling_size_MHz": 7.7, "highest_NQR_line_MHz": 2.14}, "O2": {"Vzz_1e21_V_per_m2": -12.5, "asymmetry": 0.74, "isotope": "17O", "quadrupole_coupling_size_MHz": 7.73, "highest_NQR_line_MHz": 2.14}, "O3": {"Vzz_1e21_V_per_m2": -13.6, "asymmetry": 0.82, "isotope": "17O", "quadrupole_coupling_size_MHz": 8.42, "highest_NQR_line_MHz": 2.3}, "N1": {"Vzz_1e21_V_per_m2": -7.28, "asymmetry": 0.46, "Vzz_axis": "at 85° to the line to its nearest atom, an H", "isotope": "14N", "quadrupole_coupling_size_MHz": 3.6, "highest_NQR_line_MHz": 3.11}, "N2": {"Vzz_1e21_V_per_m2": -6.93, "asymmetry": 0.49, "Vzz_axis": "at 79° to the line to its nearest atom, an H", "isotope": "14N", "quadrupole_coupling_size_MHz": 3.42, "highest_NQR_line_MHz": 2.99}, "N3": {"Vzz_1e21_V_per_m2": -7.04, "asymmetry": 0.44, "Vzz_axis": "at 85° to the line to its nearest atom, an H", "isotope": "14N", "quadrupole_coupling_size_MHz": 3.48, "highest_NQR_line_MHz": 2.99}, "H1": {"Vzz_1e21_V_per_m2": 2.75, "asymmetry": 0.24, "isotope": "2H", "quadrupole_coupling_size_MHz": 0.19, "highest_NQR_line_MHz": 0.154}, "H2": {"Vzz_1e21_V_per_m2": 3.56, "asymmetry": 0.13, "isotope": "2H", "quadrupole_coupling_size_MHz": 0.246, "highest_NQR_line_MHz": 0.193}, "H3": {"Vzz_1e21_V_per_m2": 2.66, "asymmetry": 0.19, "isotope": "2H", "quadrupole_coupling_size_MHz": 0.184, "highest_NQR_line_MHz": 0.147}, "H4": {"Vzz_1e21_V_per_m2": 3.63, "asymmetry": 0.12, "isotope": "2H", "quadrupole_coupling_size_MHz": 0.251, "highest_NQR_line_MHz": 0.196}, "H5": {"Vzz_1e21_V_per_m2": 2.66, "asymmetry": 0.22, "isotope": "2H", "quadrupole_coupling_size_MHz": 0.184, "highest_NQR_line_MHz": 0.148}, "S1": {"Vzz_1e21_V_per_m2": 17.9, "asymmetry": 0.18, "isotope": "33S", "quadrupole_coupling_size_MHz": 30.0, "highest_NQR_line_MHz": 15.1}, "S2": {"Vzz_1e21_V_per_m2": 19.1, "asymmetry": 0.21, "isotope": "33S", "quadrupole_coupling_size_MHz": 32.0, "highest_NQR_line_MHz": 16.1}}}, "structure": {"cell": {"a": 6.591, "b": 6.744, "c": 10.273, "alpha": 89.79, "beta": 75.93, "gamma": 81.79}, "sites": [["K", "2i", 0.1599, 0.3774, 0.2155], ["C", "2i", 0.2089, 0.9686, 0.6238], ["C", "2i", 0.3056, 0.2896, 0.53], ["P", "2i", 0.4112, 0.1792, 0.761], ["O", "2i", 0.114, 0.8267, 0.6131], ["O", "2i", 0.2965, 0.4063, 0.4378], ["O", "2i", 0.4178, 0.6853, 0.8929], ["N", "2i", 0.1831, 0.1377, 0.5499], ["N", "2i", 0.3446, 0.9666, 0.7042], ["N", "2i", 0.4332, 0.3008, 0.614], ["H", "2i", 0.078, 0.1402, 0.4902], ["H", "2i", 0.3385, 0.5715, 0.9058], ["H", "2i", 0.3536, 0.8457, 0.7658], ["H", "2i", 0.3883, 0.7512, 0.9817], ["H", "2i", 0.4664, 0.5924, 0.4065], ["S", "2i", 0.1665, 0.3106, 0.9014], ["S", "2i", 0.3103, 0.8688, 0.1988]], "relaxed_in": "r²SCAN+rVV10", "starting_structure": "a calculated one from the Materials Project"}, "ground_state": {"method": "r²SCAN+rVV10", "program": "dft", "energy_above_hull_meV_per_atom": 96, "magnetic_order": "none"}, "notes_on_the_results": {"notes": ["By Löwdin's projections, N1's p orbital along the axis of Vzz holds 1.60 electrons, and the two across it 1.25 each on average; N2's p orbital along the axis of Vzz holds 1.65 electrons, and the two across it 1.30 each on average; N3's p orbital along the axis of Vzz holds 1.65 electrons, and the two across it 1.31 each on average. These counts move charge from anions to cations, so they compare only between sites with like neighbours, and to about 0.03 electron. In our tests such counts followed large changes of a gradient, but not always those of about 10%.", "Where the asymmetry is near 1, Vzz's sign and axis say little."]}, "run_times": {"this_property": ["r²SCAN+rVV10 single point with electric field gradients (34 atoms, 90 k-points): 18 s on 16 vCPUs (AMD EPYC).", "r²SCAN+rVV10 single point (34 atoms, 90 k-points): 24 s on 16 vCPUs (AMD EPYC).", "Together these used 11 vCPU-minutes."]}}